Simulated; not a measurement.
{"formula": "Sr3Ti2RuO9", "space_group": "P-3m1", "property": "quasiparticle band gap", "method": {"name": "G₀W₀ from HSE06, without phonons or spin–orbit coupling", "program": "VASP 6.6.1", "known_error": "We have no test on such magnets, and in our tests on 15 magnetic insulators of 3d metals, G₀W₀ from HSE06 was within 0.45 eV of the measured gap, mostly an optical one, in five of divalent manganese, and 0.8 to 1.8 eV too wide in the others, but in one more, which r²SCAN leaves nearly without a gap, it was 1.1 eV too narrow."}, "notes": ["The remaining notes are on the crystal's structure and ground state.", "Without a U, r²SCAN can turn an insulating oxide or halide with moments into a metal.", "r²SCAN can give a metal moments that are too large, or that the real one lacks, and can choose the wrong order."], "caution": "The crystal's structure or ground state is in some doubt; see the notes after the results.", "values": {"band_gap_eV": null}, "structure": {"cell": {"a": 5.531, "c": 6.78}, "sites": [["Sr", "1a", 0, 0, 0], ["Sr", "2d", "1/3", "2/3", 0.3327], ["Ti", "2d", "1/3", "2/3", 0.8341], ["Ru", "1b", 0, 0, 0.5], ["O", "3e", 0.5, 0, 0], ["O", "6i", 0.1675, 0.8325, 0.6678]], "relaxed_in": "r²SCAN", "starting_structure": "a calculated one from the Alexandria database"}, "ground_state": {"method": "r²SCAN", "program": "our DFT code", "energy_above_hull_meV_per_atom": 0, "band_gap_eV": 0.0, "magnetic_order": "ferromagnetic"}, "notes_on_the_results": {"notes": ["G₀W₀ gives no result, since VASP's run in HSE06 ended with no gap, and so would screen the crystal as a metal. The ground state has a gap, so that run settled in another state.", "The remaining notes are on the crystal's structure and ground state.", "The Ru ions lie on a symmetry axis and, by a rough count from the net moment, may have their d level partly filled. Uniform strains that split it led to no clearly lower state, but no run started from a Jahn–Teller distortion that alternates from ion to ion. So r²SCAN could have missed a gap that needs such a distortion, or an order of the orbitals or charges.", "The ground state's Fermi level lies about 0.7 eV below a gap of about 0.8 eV, with 2 holes between them for every 15 atoms.", "The ground state leaves out spin–orbit coupling, which is strong on Ru, and can change or remove the moments, and with them the order and any gap."]}, "run_times": {"this_property": ["Our DFT code, HSE06 single point with band energies, 2 runs (15 atoms, 100 k-points, bands at 7 k-points, spin-polarised): 5.6 to 5.8 min each on 16 vCPUs (AMD EPYC).", "Our DFT code, PBEsol+U single point, 4 runs (15 atoms, 18 k-points, spin-polarised): 15 to 51 s each on 4 vCPUs (AMD EPYC), summing to 2.1 min.", "Our DFT code, PBEsol+U search for the lowest filling of the orbitals (15 atoms, 18 k-points, spin-polarised, light settings): 94 s on 4 vCPUs (AMD EPYC).", "Our DFT code, PBEsol+U single point, 2 runs (15 atoms, 18 k-points, spin-polarised): 9 to 10 s each on 4 vCPUs (AMD EPYC)."]}}